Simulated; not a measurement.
{"formula": "BiHfSnO6", "space_group": "P4_2nm", "property": "phonon spectrum", "method": {"name": "harmonic phonons by finite displacements in r²SCAN", "program": "Our DFT code for the forces and phonopy 4.13 for the interpolation, with our own scripts for the force constants and sums", "known_error": "In our tests of r²SCAN, 11 of 136 crystals with a measured structure had an imaginary mode, and in 7 crystals whose lowest mode was at 20i to 73i cm⁻¹, VASP's lay within 9 cm⁻¹ of it."}, "notes": ["The force constants are from frozen waves at 6 distinct wavevectors, on a superlattice that is at least 9 Å across.", "The electrons are smeared by 0.15 eV, which weakens any anomaly that comes from the Fermi surface.", "The zone's boundary is listed only where a wave doubles the cell.", "In a metal an imaginary mode can depend on the functional: in our test on a compound without moments, one of about 70i cm⁻¹ in r²SCAN was a real 75 in PBEsol.", "The k-points can move a metal's low modes far: in our tests a denser mesh raised one by half in one metal, and made a large imaginary one real in another.", "The dispersion's lines are in the reciprocal axes of the conventional cell, and run from Γ up to the wave that doubles the primitive cell. A point with * is interpolated, which is least sure for the lowest branches, and can make a real mode imaginary. On a superlattice under 10 Å across, a low mode with * can be off by half or more, as one was in our test of HfVGe.", "A negative frequency is an imaginary one.", "The vibrations are calculated without spin–orbit coupling, which can shift them with such heavy atoms."], "caution": "Some of these results are doubtful; see the notes after them.", "values": {"has_imaginary_modes": true, "most_imaginary_frequency_cm-1": -372, "most_imaginary_at": "R", "highest_frequency_cm-1": 732, "optical_frequencies_at_gamma_cm-1": [-136, 68, 68, 93, 93, 111, 119, 145, 145, 176, 179, 179, 181, 184, 209, 209, 214, 219, 219, 219, 227, 227, 233, 252, 252, 291, 325, 331, 347, 347, 356, 389, 389, 416, 431, 431, 467, 467, 473, 501, 508, 508, 550, 581, 581, 585, 586, 612, 620, 714, 732], "frequencies_at_zone_boundary_cm-1": {"R": [-372, -372, 83, 83, 89, 89, 110, 110, 114, 114, 124, 124, 150, 150, 160, 160, 183, 183, 191, 191, 224, 224, 229, 229, 247, 247, 257, 257, 289, 289, 310, 310, 340, 340, 386, 386, 421, 421, 445, 445, 471, 471, 493, 493, 514, 514, 567, 567, 585, 585, 661, 661, 699, 699], "X": [-363, -363, 78, 78, 89, 89, 107, 107, 114, 114, 122, 122, 141, 141, 162, 162, 193, 193, 213, 213, 225, 225, 233, 233, 233, 233, 253, 253, 281, 281, 317, 317, 354, 354, 370, 370, 427, 427, 449, 449, 473, 473, 486, 486, 514, 514, 567, 567, 585, 585, 661, 661, 698, 698], "Z": [44, 44, 50, 50, 94, 94, 99, 99, 127, 127, 140, 140, 141, 141, 179, 179, 188, 188, 204, 204, 219, 219, 231, 231, 249, 249, 259, 259, 269, 269, 347, 347, 354, 354, 382, 382, 426, 426, 432, 432, 470, 470, 510, 510, 542, 542, 580, 580, 582, 582, 616, 616, 724, 724], "M": [51, 51, 58, 58, 78, 78, 94, 94, 136, 136, 169, 169, 170, 170, 172, 172, 193, 193, 218, 218, 223, 223, 236, 236, 254, 254, 263, 263, 266, 266, 303, 303, 358, 358, 374, 374, 401, 401, 437, 437, 469, 469, 482, 482, 506, 506, 560, 560, 582, 582, 673, 673, 705, 705], "A": [51, 51, 64, 64, 80, 83, 83, 118, 144, 151, 152, 152, 161, 166, 166, 171, 171, 202, 209, 209, 214, 221, 235, 242, 246, 257, 259, 276, 284, 284, 299, 299, 358, 363, 380, 380, 384, 384, 440, 440, 453, 481, 481, 491, 510, 510, 545, 570, 581, 581, 670, 675, 701, 710]}, "dispersion_cm-1": {"(ζ, 0, 0)": {"ζ = 0": [-136, 0, 0, 0, 68, 68, 93, 93, 111, 119, 145, 145, 176, 179, 179, 181, 184, 209, 209, 214, 219, 219, 219, 227, 227, 233, 252, 252, 291, 325, 331, 347, 347, 356, 389, 389, 416, 431, 431, 467, 467, 473, 501, 508, 508, 550, 581, 581, 585, 586, 612, 620, 714, 732], "ζ = 1/4*": [-295, -146, 47, 63, 77, 77, 86, 94, 103, 108, 130, 133, 144, 159, 161, 184, 192, 197, 201, 213, 215, 223, 224, 229, 234, 242, 246, 257, 271, 304, 313, 318, 340, 352, 363, 393, 425, 428, 428, 456, 474, 481, 489, 510, 523, 543, 557, 566, 592, 600, 625, 629, 709, 724], "ζ = 11/24*": [-368, -350, 75, 79, 87, 91, 106, 108, 111, 117, 120, 122, 139, 143, 156, 168, 193, 194, 212, 213, 223, 226, 231, 233, 234, 235, 251, 255, 276, 286, 316, 317, 353, 355, 364, 375, 426, 427, 446, 453, 470, 477, 486, 486, 512, 519, 565, 568, 584, 586, 659, 659, 698, 701], "ζ = 1/2": [-363, -363, 78, 78, 89, 89, 107, 107, 114, 114, 122, 122, 141, 141, 162, 162, 193, 193, 213, 213, 225, 225, 233, 233, 233, 233, 253, 253, 281, 281, 317, 317, 354, 354, 370, 370, 427, 427, 449, 449, 473, 473, 486, 486, 514, 514, 567, 567, 585, 585, 661, 661, 698, 698]}, "(ζ, ζ, 0)": {"ζ = 0": [-136, 0, 0, 0, 68, 68, 93, 93, 111, 119, 145, 145, 176, 179, 179, 181, 184, 209, 209, 214, 219, 219, 219, 227, 227, 233, 252, 252, 291, 325, 331, 347, 347, 356, 389, 389, 416, 431, 431, 467, 467, 473, 501, 508, 508, 550, 581, 581, 585, 586, 612, 620, 714, 732], "ζ = 1/4*": [-294, -96, -26, 55, 62, 90, 93, 95, 106, 118, 126, 135, 142, 152, 171, 173, 194, 197, 207, 208, 212, 217, 228, 232, 234, 245, 245, 263, 263, 302, 312, 322, 342, 356, 359, 380, 396, 426, 429, 460, 475, 480, 487, 506, 513, 535, 550, 575, 582, 592, 632, 656, 701, 724], "ζ = 1/2": [51, 51, 58, 58, 78, 78, 94, 94, 136, 136, 169, 169, 170, 170, 172, 172, 193, 193, 218, 218, 223, 223, 236, 236, 254, 254, 263, 263, 266, 266, 303, 303, 358, 358, 374, 374, 401, 401, 437, 437, 469, 469, 482, 482, 506, 506, 560, 560, 582, 582, 673, 673, 705, 705]}, "(0, 0, ζ)": {"ζ = 0": [-136, 0, 0, 0, 68, 68, 93, 93, 111, 119, 145, 145, 176, 179, 179, 181, 184, 209, 209, 214, 219, 219, 219, 227, 227, 233, 252, 252, 291, 325, 331, 347, 347, 356, 389, 389, 416, 431, 431, 467, 467, 473, 501, 508, 508, 550, 581, 581, 585, 586, 612, 620, 714, 732], "ζ = 1/4*": [-83, 25, 25, 54, 62, 62, 93, 93, 119, 125, 142, 142, 162, 167, 169, 184, 184, 207, 207, 208, 219, 219, 229, 229, 234, 245, 251, 251, 280, 306, 337, 350, 350, 354, 386, 386, 421, 428, 428, 451, 468, 468, 509, 509, 523, 549, 581, 581, 583, 585, 613, 619, 717, 730], "ζ = 1/2": [44, 44, 50, 50, 94, 94, 99, 99, 127, 127, 140, 140, 141, 141, 179, 179, 188, 188, 204, 204, 219, 219, 231, 231, 249, 249, 259, 259, 269, 269, 347, 347, 354, 354, 382, 382, 426, 426, 432, 432, 470, 470, 510, 510, 542, 542, 580, 580, 582, 582, 616, 616, 724, 724]}}, "density_of_states": {"bin_width_cm-1": 40, "percent_of_modes": [0, 5, 9, 9, 7, 12, 8, 4, 4, 5, 5, 5, 5, 4, 6, 1, 2, 3, 1], "percent_imaginary": 3.4}, "mean_frequency_cm-1": null, "zero_point_energy_meV_per_atom": null, "vibrational_entropy_J_per_K_mol_atoms": null, "isochoric_heat_capacity_J_per_K_mol_atoms": null}, "structure": {"cell": {"a": 4.894, "c": 10}, "sites": [["Bi", "2a", 0, 0, 0], ["Hf", "2a", 0, 0, 0.3308], ["Sn", "2a", 0, 0, 0.6694], ["O", "4c", 0.1806, 0.1806, 0.5029], ["O", "4c", 0.1987, 0.1987, 0.824], ["O", "4c", 0.2023, 0.2023, 0.1794]], "relaxed_in": "r²SCAN", "starting_structure": "a calculated one from the Alexandria database"}, "ground_state": {"method": "r²SCAN", "program": "our DFT code", "energy_above_hull_meV_per_atom": 104, "magnetic_order": "none"}, "notes_on_the_results": {"notes": ["The imaginary modes weren't calculated again with more k-points, although too few can make one where the bands are steep.", "There are imaginary modes at 3 of the 6 wavevectors that were calculated. The lowest calculated mode is 372i cm⁻¹ at R. It has 95% of its kinetic energy on O. O moves furthest. So the crystal, as calculated, would distort at 0 K.", "The sums over the modes don't count as values, since they need every mode to be real. With every imaginary mode, which is 3.4% of all, taken as a real one of the same size, the sums over the zone give a mean frequency of 317 cm⁻¹, a zero-point energy of 58.9 meV per atom, and at 298 K an entropy of 22.2 and a heat capacity of 20.0 J/(K·mol of atoms). The lowest gap in the spectrum runs from 675 to 697 cm⁻¹.", "It's calculated as a metal, without LO–TO splitting, so if the real crystal has a gap, the top of each band of modes may be too low.", "The remaining notes are on the crystal's structure and ground state.", "By the formula's charges, its Bi has a partly filled s shell, so in the real crystal those ions may split into two valences and open a gap. In our tests BaBiO₃, SrBiO₃ and BiO₂ were metals with one Bi site, but had gaps in lower forms with two."]}, "run_times": {"this_property": ["Our DFT code, r²SCAN single point (18 atoms, 256 k-points): 59 s on 4 vCPUs (Intel Xeon).", "Our DFT code, r²SCAN single point, 73 runs: from 21 s (18 atoms, 256 k-points) to 2.6 min (36 atoms, 128 k-points) on 16 vCPUs (Intel Xeon), summing to 1.7 h.", "phonopy, phonon spectrum and thermal properties from given force constants (18 atoms): 3 s on 4 vCPUs (Intel Xeon).", "phonopy, phonon density of states from given force constants (18 atoms): 2 s on 4 vCPUs (Intel Xeon).", "phonopy, phonon dispersion from given force constants (18 atoms): 2 s on 4 vCPUs (Intel Xeon).", "Together these used 27 vCPU-hours."]}}